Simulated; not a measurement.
{"formula": "Cu2B2Se3S", "space_group": "C2", "property": "Raman spectrum", "method": {"name": "harmonic modes at Γ, from force constants, Born charges and Raman tensors by perturbation theory in r²SCAN, with Placzek's formula for a powder's areas at 532 nm and 300 K, off resonance", "program": "The DFT code, with our own scripts for the modes, their symmetries and their areas", "known_error": "In our tests on 40 insulators, half of 110 measured Raman lines were met within 1.4%, and nine in ten within 7%; the line of largest area was the one that is measured strongest in 8 of 10 crystals (whose spectra we took from memory), and no efficiency was set against a measured one."}, "notes": ["Strongest means of largest area. Widths aren't calculated, and a narrow line may stand taller.", "Only a few kinds of bond are examined in naming a mode's motion, so it may also stretch others.", "The remaining notes are on the crystal's structure and ground state.", "r²SCAN puts Cu's and Ag's filled d levels too high, so such a compound's gap is typically 0.6 to 1.1 eV too narrow, and can close."], "caution": "Some of these results are doubtful; see the notes after them.", "structure": {"cell": {"a": 10.737, "b": 5.263, "c": 5.166, "beta": 117.81}, "sites": [["Cu", "4c", 0.1166, 0, 0.8531], ["B", "4c", 0.1214, 0.4779, 0.3818], ["Se", "2a", 0, 0.6847, 0], ["Se", "4c", 0.2494, 0.233, 0.2929], ["S", "2b", 0, 0.29, 0.5]], "relaxed_in": "r²SCAN", "starting_structure": "a calculated one from the Open Quantum Materials Database"}, "values": {"lines_allowed_by_symmetry": 21, "strongest_line_cm-1": 330, "strongest_line_percent_of_area": 14, "strongest_line_efficiency_1e-9_per_cm_per_sr": 560, "total_efficiency_1e-9_per_cm_per_sr": 3900, "lines": [{"frequency_cm-1": 78, "symmetry": "A", "area_percent_of_strongest": 14, "kinetic_energy_and_motion": "Cu 64%, Se 32%"}, {"frequency_cm-1": 89, "symmetry": "B", "area_percent_of_strongest": 2, "kinetic_energy_and_motion": "Cu 64%, Se 29%"}, {"frequency_cm-1": 117, "symmetry": "A", "area_percent_of_strongest": 56, "kinetic_energy_and_motion": "Cu 90%"}, {"frequency_cm-1": 139, "symmetry": "B", "area_percent_of_strongest": 25, "kinetic_energy_and_motion": "Cu 57%, Se 35%"}, {"frequency_cm-1": 164, "symmetry": "A", "area_percent_of_strongest": 3, "kinetic_energy_and_motion": "Cu 53%, Se 44%"}, {"frequency_cm-1": 170, "symmetry": "B", "area_percent_of_strongest": 5, "kinetic_energy_and_motion": "Cu 63%, Se 27%"}, {"frequency_cm-1": 215, "symmetry": "B", "area_percent_of_strongest": 4, "kinetic_energy_and_motion": "Se 72%, Cu 27%"}, {"frequency_cm-1": 218, "symmetry": "A", "area_percent_of_strongest": 23, "kinetic_energy_and_motion": "Se 76%, Cu 22%"}, {"frequency_cm-1": 221, "symmetry": "A", "area_percent_of_strongest": 61, "kinetic_energy_and_motion": "Se 72%, Cu 27%"}, {"frequency_cm-1": 224, "symmetry": "B", "area_percent_of_strongest": 48, "kinetic_energy_and_motion": "Se 86%"}, {"frequency_cm-1": 230, "symmetry": "B", "area_percent_of_strongest": 10, "kinetic_energy_and_motion": "Se 87%"}, {"frequency_cm-1": 234, "symmetry": "A", "area_percent_of_strongest": 44, "kinetic_energy_and_motion": "Se 89%"}, {"frequency_cm-1": 315, "symmetry": "B", "area_percent_of_strongest": 6, "kinetic_energy_and_motion": "S 67%, Se 20%"}, {"frequency_cm-1": 319, "symmetry": "B", "area_percent_of_strongest": 60, "kinetic_energy_and_motion": "S 76%, Se 17%"}, {"frequency_cm-1": 330, "symmetry": "A", "area_percent_of_strongest": 100, "kinetic_energy_and_motion": "S 75%"}, {"frequency_cm-1": 492, "symmetry": "B", "area_percent_of_strongest": 37, "kinetic_energy_and_motion": "B 88%"}, {"frequency_cm-1": 522, "symmetry": "A", "area_percent_of_strongest": 41, "kinetic_energy_and_motion": "B 95%"}, {"frequency_cm-1": 541, "symmetry": "B", "area_percent_of_strongest": 55, "kinetic_energy_and_motion": "B 84%; stretches B–S"}, {"frequency_cm-1": 578, "symmetry": "A", "area_percent_of_strongest": 47, "kinetic_energy_and_motion": "B 97%"}, {"frequency_cm-1": 597, "symmetry": "B", "area_percent_of_strongest": 9, "kinetic_energy_and_motion": "B 90%"}, {"frequency_cm-1": 614, "symmetry": "A", "area_percent_of_strongest": 48, "kinetic_energy_and_motion": "B 88%; stretches B–S"}], "optical_modes_by_where_symmetry_allows_them": {"Raman and infrared": "10A + 11B"}, "mean_electronic_permittivity": 8.61}, "ground_state": {"method": "r²SCAN", "program": "dft", "energy_above_hull_meV_per_atom": 43, "magnetic_order": "none"}, "notes_on_the_results": {"notes": ["In the vibration at 330 cm⁻¹, with the largest move of an atom taken as 0.1 Å, the first-order changes of length include −0.01 to +0.03 Å for B–Se (2.09 Å long) and −0.08 Å for Cu–S (2.26 Å long).", "For the three strongest lines, the sites with at least 15% of the kinetic energy are: S (75%) in the A line at 330 cm⁻¹; Se2 (60%) and Cu (27%) in the A line at 221 cm⁻¹; S (76%) and Se2 (16%) in the B line at 319 cm⁻¹. An element's sites are numbered in the structure's order.", "With a least direct gap of only 1.66 eV in r²SCAN, the Raman strengths are rough, and in our test a gap of 1.2 eV gave ZnO the wrong strongest line. They grow fast as a gap narrows, so any error in the gap shows in them, and a laser of 2.33 eV that is near the real gap, or above it, gives other strengths, by resonance.", "Polar modes are given at their transverse frequencies, with only the Raman area that is scattered within about 15 cm⁻¹ of those. Their longitudinal and oblique waves scatter at other frequencies, up to 630 cm⁻¹, and are left out of the lines, the total and the shares.", "A separate calculation of its harmonic spectrum, by frozen waves, found no imaginary mode at its own wavevectors."]}, "run_times": {"this_property": ["r²SCAN DFPT Γ-point phonons, permittivity and Born charges with their ground state (8 atoms, 135 k-points, further k-points of its own for the field's response): 98 s on 4 vCPUs (AMD EPYC 9R45).", "r²SCAN DFPT Raman tensors and χ⁽²⁾ with their ground state (8 atoms, 5×5×5 k-mesh, 9×9×9 k-mesh for the density and further k-points of its own for the field's response): 13 s on one H100 GPU.", "Together these used 6.5 vCPU-minutes and 13 s of an H100."]}}